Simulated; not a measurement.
{"formula": "La5Sb2AsN", "space_group": "P4/mmm", "property": "optical response and colour of a metal", "method": {"name": "r²SCAN+rVV10", "program": "dft", "known_error": "In our tests on 21 metals, its reflectance near 633 nm missed the measured one by 4 percentage points in the median, but by 19 to 28 in copper, TiN and AuAl₂, and in an earlier test by 38 in VN."}, "notes": ["The spectrum is that of independent particles, without local fields or spin–orbit coupling. The free electrons' damping isn't calculated, but taken as 0.1 eV. The transitions between bands are smeared by 0.1 eV, and their lifetimes, which would smooth peaks and dips, are left out.", "A reflectance is a flat surface's at normal incidence, and the colour is that of its mirror reflection in daylight. They and ε are means over polarisations. The film is free-standing and has that mean ε, and the sunlight is AM1.5G. The sphere is far smaller than the wavelength, and a value for a range is a mean over photon energy.", "r²SCAN+rVV10 misplaces the f levels of La, so the transitions from or to them are unreliable.", "The lowest plasmon is taken as the first energy at which ε₁ rises through zero with an ε₂ under 2, or under 5 if that zero is sharp. The strongest peak of energy loss can lie far higher. Over 8 eV ε₁ often grazes zero, so the plasmon can be many eV wide, and another zero could have counted. Its energy hasn't been tested against measurement."], "caution": "The crystal's structure or ground state is in some doubt; see the notes after the results.", "structure": {"cell": {"a": 4.751, "c": 11.902}, "sites": [["La", "1a", 0, 0, 0], ["La", "2e", 0, 0.5, 0.5], ["La", "2h", 0.5, 0.5, 0.244], ["Sb", "2g", 0, 0, 0.2857], ["As", "1c", 0.5, 0.5, 0], ["N", "1d", 0.5, 0.5, 0.5]], "relaxed_in": "r²SCAN+rVV10", "starting_structure": "a calculated one from the Alexandria database"}, "values": {"unscreened_plasma_energy_of_free_electrons_eV": 2.91, "least_unscreened_plasma_energy_over_polarisations_eV": 1.52, "polarisation_of_plasmon_and_onset": "across c", "lowest_plasmon_eV": 12.21, "interband_onset_eV": null, "reflectance_percent": {"450 nm": 32, "550 nm": 34, "633 nm": 31, "650 nm": 29}, "permittivity_at_633_nm": {"ε1": 8.7, "ε2": 6.4}, "interband_ε2": {"0.5 eV": 19, "0.75 eV": 17, "1 eV": 12, "1.25 eV": 7.8, "1.5 eV": 4.6, "2 eV": 6.7, "3 eV": 8.7, "5 eV": 8.1}, "colour_CIELAB": {"L*": 64, "a*": -2, "b*": 0, "C*": 2}, "sunlight_absorbed_by_an_opaque_piece_percent": 62, "daylight_through_a_10_nm_film_percent": 44, "width_of_hyperbolic_range_eV": 0.0, "absorption_of_a_small_sphere_in_water_um2_per_um3": {"400 to 700 nm": 11, "700 to 1350 nm": 12}, "mean_interband_ε2_from_800_to_2500_nm": 12}, "ground_state": {"method": "r²SCAN+rVV10", "program": "dft", "energy_above_hull_meV_per_atom": 103, "magnetic_order": "none", "kind_of_order_is_decided_in_this_method": false}, "notes_on_the_results": {"notes": ["The free electrons' plasma energy is 2.91 eV (3.4 across c and 1.5 along c). The plasmon is given for light polarised across c, where the crystal conducts best. That polarisation's ε₁ first rises through zero at 1.38 eV, but with an ε₂ of 3.9 that is too damped to count as a plasmon. With such a loss a zero counts only if its width is under a fifth of its energy, and this one's width is 0.30 eV. The lowest zero that is sharp, or has little loss, is the plasmon at 12.21 eV.", "Up to 8 eV, the mean ε₂ of the transitions between bands has a local peak of 13 at 4.0 eV. For light polarised across c, the ε₂ of the transitions between bands is already over 1 at 0.3 eV, the lowest energy that is looked at, so no onset is given. A clear window, in which it stays under 1 just above the plasmon, is looked for only where the plasmon lies under 5 eV.", "At 633 nm, depending on the polarisation, it reflects 28% across c and 35% along c, a contrast of 7 points.", "Between 0.5 and 5 eV, a small sphere of it in water absorbs with its most prominent peak at 1.31 eV, where its cross-section for each volume is 21 μm² per μm³ and ε is −1.8 + 4.6i for the polarisation that absorbs most. By 5 eV that cross-section has risen further, to 53. The sphere's plasmon needs ε₁ near −3.5 and a small ε₂.", "From 0.3 eV, the lowest energy that is looked at, to 1.37 eV, ε₁ is negative for one polarisation and positive for another, and that is the widest of several such stretches. But to count as hyperbolic it has to be larger in size than ε₂ in both, and no such range is 0.05 eV wide. Within that stretch it comes nearest at 0.48 eV, where ε is −40 + 29i across c and 17 + 19i along c.", "The remaining notes are on the crystal's structure and ground state.", "The magnetic order is undecided, since the lowest states are too close to rank with confidence."]}, "run_times": {"this_property": ["r²SCAN+rVV10 single point with independent-particle optics (9 atoms, 256 k-points, 128-point k-mesh for the optics, 188 bands, k·p interpolation between the k-points): 2.5 min on 4 vCPUs (Intel Xeon)."]}}